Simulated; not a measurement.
{"formula": "Rb2MnU3O11", "space_group": "R-3c", "property": "magnetic ordering temperature, exchange couplings and magnons", "method": {"name": "r²SCAN+U (U = 1.7 eV on Mn and 1 eV on uranium) fit to collinear orders' energies, with a classical Monte Carlo", "program": "The DFT code and UppASD 6.0.2", "known_error": "On oxides and fluorides with a U it was mostly too low, and came within a quarter of the measured ordering temperature for 7 of 9 in our first test but only 1 of 11 in a second, where it gave 0.1 to 2 times the measured one, and it was far too high for a ferromagnetic iodide."}, "notes": ["The couplings are from the energies of collinear orders, with the relaxed crystal held. 9 runs were made, in cells of up to 68 atoms. The k-meshes have 12 to 25 points.", "The Curie–Weiss temperature is much rougher than an ordering temperature, and can have the wrong sign where couplings compete.", "A coupling's neighbours are the number of such pairs that an atom of its first site has, on average.", "With the same couplings, quantum spins S would have mean-field and Curie–Weiss temperatures (S + 1)/S times as large as these classical ones.", "With a U the couplings and magnons may still be too strong. Classical spins order too low, which can hide that in the temperature.", "The values leave out spin–orbit coupling.", "The remaining notes are on the crystal's structure and ground state.", "In our tests on oxides of divalent Mn or Ni, the gap in r²SCAN with a U was mostly too narrow, by up to 1.8 eV.", "With spin–orbit coupling a gap in r²SCAN+U is usually too narrow, so it needn't be nearer the real one than the gap without.", "r²SCAN+U can choose the wrong magnetic order, or give one to a crystal that really has none."], "caution": "The crystal's structure or ground state is in some doubt; see the notes after the results.", "structure": {"cell": {"a": 6.861, "c": 37.662}, "sites": [["Rb", "12c", 0, 0, 0.1729], ["Mn", "6b", 0, 0, 0], ["U", "18e", 0.3672, 0, 0.25], ["O", "12c", 0, 0, 0.0953], ["O", "18e", 0.7486, 0, 0.25], ["O", "36f", 0.0225, 0.2734, 0.5336]], "relaxed_in": "r²SCAN+U (U = 1.7 eV on Mn and 1 eV on uranium)", "starting_structure": "a measured one from the Crystallography Open Database"}, "values": {"curie_temperature_K": 8.7, "mean_field_temperature_K": 12, "curie_weiss_temperature_K": 12, "model_keeps_the_order": true, "magnon_bandwidth_meV": 2.4, "spin_wave_stiffness_meV_Å2": 8.4, "exchange_stiffness_pJ_per_m": 0.06, "mean_spins_with_what_they_induce_μB": {"Mn": 5.0}, "chief_couplings": [{"pair": "Mn–Mn", "distance_Å": 6.86, "neighbours": 6, "J_meV": 0.01}, {"pair": "Mn–Mn", "distance_Å": 7.42, "neighbours": 6, "J_meV": 0.5}]}, "ground_state": {"method": "r²SCAN+U", "program": "dft", "energy_above_hull_meV_per_atom": 0, "magnetic_order": "ferromagnetic"}, "notes_on_the_results": {"notes": ["They are fitted to E = −Σ J e·e over pairs of unit vectors, so a positive J favours parallel spins. There are 2 couplings, out to 7.4 Å, which take in those of longer bonds. The fit misses the energies by 0.01 meV per spin, where those energies span 3.0 meV per spin.", "All of one atom's couplings add up to: Mn +3.07 meV.", "In the model this order is stable against every small turn, so no spiral, canting or other order lies lower.", "The magnons are from linear spin-wave theory without anisotropy. Their stiffness is the geometric mean of three principal values that run from 5.0 to 24 meV Å².", "The remaining notes are on the crystal's structure and ground state.", "The ground state's band edges weren't searched for again with spin–orbit coupling, so its gap with that may be too wide."]}, "run_times": {"this_property": ["r²SCAN+U single point, 8 runs (spin-polarised): from 27 s (34 atoms, 25 k-points) to 2.6 min (68 atoms, 12 k-points) on 16 vCPUs (AMD EPYC), summing to 13 min.", "r²SCAN+U single point (34 atoms, 25 k-points, spin-polarised): 71 s on 4 vCPUs (AMD EPYC).", "UppASD, classical Heisenberg Monte Carlo temperature scan with the model's ground state and spin waves (2 spins and 12 couplings per cell, supercells of some thousands of spins): 19 s on 16 vCPUs (AMD EPYC).", "Together these used 3.7 vCPU-hours."]}}